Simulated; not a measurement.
{"formula": "RbCrF4", "space_group": "C2/c", "property": "band gap", "method": {"name": "HSE06, without phonons or spin–orbit coupling", "program": "dft", "known_error": "In our tests on 44 magnetic insulators of 3d metals, HSE06 missed the measured gap, mostly an edge of absorption, by 0.7 eV on average, and was usually too wide."}, "notes": ["Excitations within a partly filled d shell can absorb light far below this gap.", "Coordinates of k are in the reciprocal axes of the conventional cell.", "The remaining notes are on the crystal's structure and ground state.", "r²SCAN+U can choose the wrong magnetic order, or give one to a crystal that really has none."], "structure": {"cell": {"a": 13.809, "b": 5.251, "c": 5.249, "beta": 111.23}, "sites": [["Rb", "4e", 0, 0.2388, 0.25], ["Cr", "4c", 0.25, 0.25, 0], ["F", "8f", 0.105, 0.2881, 0.849], ["F", "8f", 0.2331, 0.0659, 0.2995]], "relaxed_in": "r²SCAN+U (U = 1 eV on Cr)", "starting_structure": "a calculated one from the Alexandria database"}, "values": {"band_gap_eV": 5.02, "gap_type": "direct", "valence_top_at": "Γ", "conduction_bottom_at": "Γ", "least_direct_gap_eV": 5.02, "sizes_of_the_largest_moments_within_atomic_spheres_μB": {"Cr": 2.4}}, "ground_state": {"method": "r²SCAN+U", "program": "dft", "energy_above_hull_meV_per_atom": 1, "band_gap_eV": 3.24, "magnetic_order": "antiferromagnetic"}, "notes_on_the_results": {"notes": ["The conduction bands are as low at the zone-boundary point k = (1, 0, 0), to within 0.01 eV."]}, "run_times": {"this_property": ["HSE06 single point with band energies (12 atoms, 32 k-points, bands at 3 k-points, spin-polarised): 20 s on 16 vCPUs (Intel Xeon)."]}}